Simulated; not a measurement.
{"formula": "Tb3FeGaS7", "space_group": "P6_3", "property": "orbital make-up of the electronic states", "method": {"name": "r²SCAN, with Löwdin's projections of the states", "program": "our DFT code", "known_error": "In our tests on 61 crystals, our DFT code and VASP agreed within 0.05 eV on a centre and 1 point on a share nine times in ten, but another choice of orbitals often changes a share by 10 to 60% of itself, and typically moves a centre by 0.1 eV, or by 0.3 for an early metal's d and 0.7 for a metal's p."}, "notes": ["Our DFT code projects the states on free atoms' orbitals, made orthogonal by Löwdin's method, and our own script averages over energy, so counts and shares are approximate.", "A shell's centre is the mean energy of the middle 80% of its filled states, over all its element's atoms, and its marks are the means around their 10% and 90% points. Its count includes its share of the bonds, so a formally empty shell has one too.", "Energies are from the valence-band top, and states are counted down to −12 eV, or −17 for Tb 5d, Ga 4s, Ga 4p and S 3p. A shell may have gaps between its marks, so its centre is a mean and needn't be a level. Weight in a distant band can pull a mark far out, and the centre too.", "The shares of the highest filled and the lowest empty state are means over any states that are degenerate with them. Those within 0.3 eV can differ, since a flatter band nearby can outweigh that state.", "The rest of the states lies in shells that aren't named, such as most elements' outer s, or in no orbital, as between the atoms. Most metals' empty p shells aren't projected on, so their neighbours' counts and shares take in part of that weight.", "The d shell of Tb is wide enough to take in part of the neighbours' states, so its weight in the filled states can be too high.", "The remaining notes are on the crystal's structure and ground state.", "Tb is calculated as trivalent, with its 4f electrons held in the core, so their moment and levels are left out. Its PAW file is pslibrary's, regenerated with an added f projector that was set by agreement with VASP.", "r²SCAN can choose the wrong magnetic order, or give one to a crystal that really has none."], "caution": "The crystal's structure or ground state is in some doubt; see the notes after the results.", "values": {"filled_shells": {"Tb 5d": {"electrons_per_atom": 1.8, "centre_eV": null, "lower_mark_eV": null, "upper_mark_eV": -2.0}, "Fe 3d": {"electrons_per_atom": 6.4, "centre_eV": -3.24, "lower_mark_eV": -5.2, "upper_mark_eV": -0.5}, "Ga 4s": {"electrons_per_atom": 0.9, "centre_eV": -8.69, "lower_mark_eV": -14.0, "upper_mark_eV": -5.0}, "Ga 4p": {"electrons_per_atom": 1.7, "centre_eV": null, "lower_mark_eV": null, "upper_mark_eV": -2.6}, "S 3p": {"electrons_per_atom": 4.7, "centre_eV": -3.28, "lower_mark_eV": -5.4, "upper_mark_eV": -1.6}}, "shares_within_0.3_eV_of_the_valence_band_top_percent": {"Fe 3d": 75, "S 3p": 18, "Tb 5d": 5, "the rest": 3}, "shares_within_0.3_eV_of_the_conduction_band_bottom_percent": {"Fe 3d": 75, "S 3p": 10, "Tb 5d": 10, "the rest": 5}, "shares_of_the_highest_filled_state_percent": {"Fe 3d": 71, "S 3p": 24, "Tb 5d": 4, "the rest": 2}, "shares_of_the_lowest_empty_state_percent": {"Fe 3d": 71, "Tb 5d": 15, "S 3p": 9, "the rest": 5}}, "structure": {"cell": {"a": 9.642, "c": 6.147}, "sites": [["Tb", "6c", 0.1547, 0.3772, 0], ["Fe", "2a", 0, 0, 0.3263], ["Ga", "2b", "1/3", "2/3", 0.4248], ["S", "2b", "1/3", "2/3", 0.7899], ["S", "6c", 0.0891, 0.5685, 0.2682], ["S", "6c", 0.1022, 0.2375, 0.5858]], "relaxed_in": "r²SCAN", "starting_structure": "a measured one from the Crystallography Open Database"}, "ground_state": {"method": "r²SCAN", "program": "our DFT code", "energy_above_hull_meV_per_atom": 12, "magnetic_order_without_4f_moments": "antiferromagnetic", "kind_of_order_is_decided_in_this_method": false}, "notes_on_the_results": {"notes": ["Part of Tb 5d lies far down, among the s bands, which pull its lower mark down to −12.9 eV, and can pull its centre too, which comes out at −4.59 eV, so neither is given as a value.", "Part of Ga 4p lies far down, among the s bands, which pull its lower mark down to −13.1 eV, and can pull its centre too, which comes out at −7.25 eV, so neither is given as a value.", "The remaining notes are on the crystal's structure and ground state.", "The magnetic order is undecided, since the states that were compared may fill their orbitals differently.", "A distortion to a lower symmetry strains the crystal by up to 0.5% and shifts atoms by up to 0.04 Å, which is averaged out in the structure that is given.", "Without a U, the gap in r²SCAN of a compound with moments on an open d shell can be several times too narrow."]}, "run_times": {"this_property": ["Our DFT code, r²SCAN single point with density of states (48 atoms, 45 k-points, 216-point k-mesh for the density of states, spin-polarised): 28 min on 16 vCPUs (AMD EPYC)."]}}